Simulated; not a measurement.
{"series": "Adatoms on Cu(100)", "what_changes": "the adatom", "about": "These values are gathered from the members' own records, and the series may have further members that aren't given here. A pair of members is compared in the methods that have both. The methods disagree on it if two put it in opposite orders, each by more than any stated margin, and it's otherwise too close to tell if one is within that margin. Signs are counted likewise. A percentage is null where the mean size is within the margin. Agreement between methods doesn't show that they're right.", "quantities": [{"quantity": "barrier for hopping, in the easiest direction, in eV", "methods_and_checks": ["Plane-wave PAW in the DFT code. Sites and paths were searched on a learned potential that was corrected to each member's first method, and were converged in every semilocal one, while any hybrid's values are single points. A barrier for hopping is the highest saddle on the lowest route that was found from the adatom's lowest site to a copy of it, less that site's energy. On flat faces, mostly of metals, r²SCAN+rVV10's barriers have a median error of 26% against 87 measurements, which misses our mark of 20%."], "members": [{"member": "H", "r²SCAN+rVV10": 0.128, "PBEsol": 0.17, "RPBE": 0.083}, {"member": "B", "note": "Its own record lists a doubt.", "RPBE": 0.492}, {"member": "N", "r²SCAN+rVV10": 1.742}, {"member": "O", "PBEsol": 0.831}, {"member": "F", "r²SCAN+rVV10": 0.021, "PBEsol": 0.039, "RPBE": 0.092}, {"member": "Na", "r²SCAN+rVV10": 0.076, "PBEsol": 0.083, "RPBE": 0.084}, {"member": "Mg", "r²SCAN+rVV10": 0.281, "PBEsol": 0.282, "RPBE": 0.249}, {"member": "Al", "r²SCAN+rVV10": 0.562, "PBEsol": 0.551, "RPBE": 0.481}, {"member": "Si", "r²SCAN+rVV10": 0.956, "PBEsol": 0.948, "RPBE": 0.868}, {"member": "P", "r²SCAN+rVV10": 1.167, "PBEsol": 1.178, "RPBE": 1.069}, {"member": "S", "r²SCAN+rVV10": 0.961, "PBEsol": 0.988, "RPBE": 0.83}, {"member": "Cl", "r²SCAN+rVV10": 0.121, "PBEsol": 0.132, "RPBE": 0.004}, {"member": "K", "note": "Its own record lists a doubt.", "r²SCAN+rVV10": 0.032, "PBEsol": 0.036, "RPBE": 0.032}, {"member": "Ti", "r²SCAN+rVV10": 0.381, "PBEsol": 0.55, "RPBE": 0.446}, {"member": "V", "r²SCAN+rVV10": 0.429, "PBEsol": 0.53, "RPBE": 0.452}, {"member": "Cr", "r²SCAN+rVV10": 0.37, "PBEsol": 0.441, "RPBE": 0.369}, {"member": "Mn", "r²SCAN+rVV10": 0.414, "PBEsol": 0.501, "RPBE": 0.409}, {"member": "Fe", "r²SCAN+rVV10": 0.547, "PBEsol": 0.697, "RPBE": 0.524}, {"member": "Co", "r²SCAN+rVV10": 0.624, "PBEsol": 0.758, "RPBE": 0.573}, {"member": "Ni", "r²SCAN+rVV10": 0.678, "PBEsol": 0.863, "RPBE": 0.749}, {"member": "Cu", "r²SCAN+rVV10": 0.624, "PBEsol": 0.63, "RPBE": 0.514}, {"member": "Zn", "r²SCAN+rVV10": 0.383, "PBEsol": 0.384, "RPBE": 0.238}, {"member": "Ga", "r²SCAN+rVV10": 0.465, "PBEsol": 0.454, "RPBE": 0.323}, {"member": "Ge", "r²SCAN+rVV10": 0.743, "PBEsol": 0.727, "RPBE": 0.635}, {"member": "Y", "r²SCAN+rVV10": 0.273, "PBEsol": 0.298, "RPBE": 0.269}, {"member": "Zr", "r²SCAN+rVV10": 0.481, "PBEsol": 0.488, "RPBE": 0.436}, {"member": "Nb", "r²SCAN+rVV10": 0.512, "PBEsol": 0.653, "RPBE": 0.527}, {"member": "Mo", "r²SCAN+rVV10": 0.429, "PBEsol": 0.58, "RPBE": 0.447}, {"member": "Ru", "r²SCAN+rVV10": 0.73, "PBEsol": 0.93, "RPBE": 0.771}, {"member": "Rh", "r²SCAN+rVV10": 0.894, "PBEsol": 0.974, "RPBE": 0.873}, {"member": "Pd", "r²SCAN+rVV10": 0.742, "PBEsol": 0.762, "RPBE": 0.646}, {"member": "Ag", "r²SCAN+rVV10": 0.438, "PBEsol": 0.457, "RPBE": 0.342}, {"member": "In", "r²SCAN+rVV10": 0.276, "PBEsol": 0.279, "RPBE": 0.183}, {"member": "Sn", "r²SCAN+rVV10": 0.499, "PBEsol": 0.495, "RPBE": 0.429}, {"member": "Sb", "r²SCAN+rVV10": 0.694, "PBEsol": 0.695, "RPBE": 0.632}, {"member": "Hf", "r²SCAN+rVV10": 0.562, "PBEsol": 0.591, "RPBE": 0.528}, {"member": "Ta", "note": "Its own record lists a doubt.", "r²SCAN+rVV10": 0.738, "PBEsol": 0.803, "RPBE": 0.719}, {"member": "W", "note": "Its own record lists a doubt.", "r²SCAN+rVV10": 0.665, "PBEsol": 0.848, "RPBE": 0.662}, {"member": "Re", "note": "Its own record lists a doubt.", "r²SCAN+rVV10": 0.7, "PBEsol": 0.901, "RPBE": 0.693}, {"member": "Os", "r²SCAN+rVV10": 1.015, "PBEsol": 1.146, "RPBE": 1.002}, {"member": "Ir", "r²SCAN+rVV10": 1.122, "PBEsol": 1.195, "RPBE": 1.103}, {"member": "Pt", "r²SCAN+rVV10": 1.019, "PBEsol": 1.022, "RPBE": 0.913}, {"member": "Au", "r²SCAN+rVV10": 0.602, "PBEsol": 0.615, "RPBE": 0.466}, {"member": "Pb", "r²SCAN+rVV10": 0.367, "PBEsol": 0.37, "RPBE": 0.309}, {"member": "Bi", "r²SCAN+rVV10": 0.552, "PBEsol": 0.555, "RPBE": 0.499}], "agreement": {"margin": 0.02, "all methods": {"on_each_member's_sign": {"agree": 41, "disagree": 0, "too_close_to_tell": 1}, "on_each_pair's_order": {"agree": 752, "disagree": 47, "too_close_to_tell": 62}}, "PBEsol against r²SCAN+rVV10": {"on_each_member's_sign": {"agree": 42, "disagree": 0}, "on_each_pair's_order": {"agree": 774, "disagree": 35, "too_close_to_tell": 52}, "mean_difference": 0.0554, "mean_absolute_difference_as_percent_of_the_mean_size": 10.4, "mean_absolute_difference_in_changes_between_members_as_percent_of_their_mean_size": 22.6}, "RPBE against r²SCAN+rVV10": {"on_each_member's_sign": {"agree": 41, "disagree": 0, "too_close_to_tell": 1}, "on_each_pair's_order": {"agree": 766, "disagree": 30, "too_close_to_tell": 65}, "mean_difference": -0.0429, "mean_absolute_difference_as_percent_of_the_mean_size": 10.4, "mean_absolute_difference_in_changes_between_members_as_percent_of_their_mean_size": 20.8}}}, {"quantity": "adsorption energy, in eV", "methods_and_checks": ["Plane-wave PAW in the DFT code. Sites and paths were searched on a learned potential that was corrected to each member's first method, and were converged in every semilocal one, while any hybrid's values are single points. An adsorption energy is from the clean slab and the free atom, and is negative where the atom binds. Against 26 measured adsorption energies of metal atoms, nearly all on metals, r²SCAN+rVV10's median error is 26% (0.53 eV; always guessing the measured median gives 15%), and it binds too strongly in 21. That misses our mark of 10%."], "members": [{"member": "H", "r²SCAN+rVV10": -2.625, "PBEsol": -2.686, "RPBE": -2.277}, {"member": "B", "note": "Its own record lists a doubt.", "r²SCAN+rVV10": -5.558, "PBEsol": -5.947, "RPBE": -4.987}, {"member": "N", "r²SCAN+rVV10": -4.619, "PBEsol": -5.257, "RPBE": -4.186}, {"member": "O", "r²SCAN+rVV10": -5.137, "PBEsol": -5.5, "RPBE": -4.502}, {"member": "F", "r²SCAN+rVV10": -4.163, "PBEsol": -4.328, "RPBE": -3.769}, {"member": "Na", "r²SCAN+rVV10": -2.073, "PBEsol": -2.031, "RPBE": -1.616}, {"member": "Mg", "r²SCAN+rVV10": -2.045, "PBEsol": -1.972, "RPBE": -1.34}, {"member": "Al", "r²SCAN+rVV10": -3.787, "PBEsol": -3.845, "RPBE": -3.038}, {"member": "Si", "r²SCAN+rVV10": -4.959, "PBEsol": -5.144, "RPBE": -4.205}, {"member": "P", "r²SCAN+rVV10": -4.741, "PBEsol": -5.029, "RPBE": -4.046}, {"member": "S", "r²SCAN+rVV10": -5.282, "PBEsol": -5.456, "RPBE": -4.467}, {"member": "Cl", "r²SCAN+rVV10": -3.781, "PBEsol": -3.765, "RPBE": -3.027}, {"member": "K", "note": "Its own record lists a doubt.", "r²SCAN+rVV10": -2.316, "PBEsol": -2.206, "RPBE": -1.738}, {"member": "Ti", "r²SCAN+rVV10": -3.45, "PBEsol": -4.133, "RPBE": -3.079}, {"member": "V", "r²SCAN+rVV10": -3.099, "PBEsol": -3.531, "RPBE": -2.657}, {"member": "Cr", "r²SCAN+rVV10": -2.451, "PBEsol": -2.674, "RPBE": -1.964}, {"member": "Mn", "r²SCAN+rVV10": -2.823, "PBEsol": -3.044, "RPBE": -2.152}, {"member": "Fe", "r²SCAN+rVV10": -3.173, "PBEsol": -3.566, "RPBE": -2.491}, {"member": "Co", "r²SCAN+rVV10": -3.412, "PBEsol": -3.704, "RPBE": -2.613}, {"member": "Ni", "r²SCAN+rVV10": -3.425, "PBEsol": -4.091, "RPBE": -2.958}, {"member": "Cu", "r²SCAN+rVV10": -3.412, "PBEsol": -3.362, "RPBE": -2.49}, {"member": "Zn", "r²SCAN+rVV10": -1.72, "PBEsol": -1.629, "RPBE": -0.841}, {"member": "Ga", "r²SCAN+rVV10": -3.416, "PBEsol": -3.463, "RPBE": -2.573}, {"member": "Ge", "r²SCAN+rVV10": -4.448, "PBEsol": -4.588, "RPBE": -3.598}, {"member": "Y", "r²SCAN+rVV10": -4.35, "PBEsol": -4.628, "RPBE": -3.485}, {"member": "Zr", "r²SCAN+rVV10": -4.338, "PBEsol": -5.12, "RPBE": -3.815}, {"member": "Nb", "r²SCAN+rVV10": -3.722, "PBEsol": -4.395, "RPBE": -3.222}, {"member": "Mo", "r²SCAN+rVV10": -2.67, "PBEsol": -3.159, "RPBE": -2.176}, {"member": "Ru", "r²SCAN+rVV10": -3.853, "PBEsol": -4.521, "RPBE": -3.184}, {"member": "Rh", "r²SCAN+rVV10": -4.096, "PBEsol": -4.863, "RPBE": -3.547}, {"member": "Pd", "r²SCAN+rVV10": -3.981, "PBEsol": -3.917, "RPBE": -2.867}, {"member": "Ag", "r²SCAN+rVV10": -2.836, "PBEsol": -2.765, "RPBE": -1.891}, {"member": "In", "r²SCAN+rVV10": -3.124, "PBEsol": -3.128, "RPBE": -2.289}, {"member": "Sn", "r²SCAN+rVV10": -4.024, "PBEsol": -4.125, "RPBE": -3.161}, {"member": "Sb", "r²SCAN+rVV10": -3.824, "PBEsol": -4.024, "RPBE": -3.017}, {"member": "Hf", "r²SCAN+rVV10": -4.76, "PBEsol": -5.263, "RPBE": -3.916}, {"member": "Ta", "note": "Its own record lists a doubt.", "r²SCAN+rVV10": -4.597, "PBEsol": -5.259, "RPBE": -3.815}, {"member": "W", "note": "Its own record lists a doubt.", "r²SCAN+rVV10": -3.526, "PBEsol": -4.151, "RPBE": -2.975}, {"member": "Re", "note": "Its own record lists a doubt.", "r²SCAN+rVV10": -3.562, "PBEsol": -3.953, "RPBE": -2.683}, {"member": "Os", "r²SCAN+rVV10": -4.541, "PBEsol": -5.145, "RPBE": -3.728}, {"member": "Ir", "r²SCAN+rVV10": -5.024, "PBEsol": -5.741, "RPBE": -4.302}, {"member": "Pt", "r²SCAN+rVV10": -5.408, "PBEsol": -5.588, "RPBE": -4.388}, {"member": "Au", "r²SCAN+rVV10": -3.777, "PBEsol": -3.65, "RPBE": -2.664}, {"member": "Pb", "r²SCAN+rVV10": -3.653, "PBEsol": -3.8, "RPBE": -2.861}, {"member": "Bi", "r²SCAN+rVV10": -3.382, "PBEsol": -3.662, "RPBE": -2.672}], "agreement": {"margin": 0.02, "all methods": {"on_each_member's_sign": {"agree": 45, "disagree": 0}, "on_each_pair's_order": {"agree": 878, "disagree": 87, "too_close_to_tell": 25}}, "PBEsol against r²SCAN+rVV10": {"on_each_member's_sign": {"agree": 45, "disagree": 0}, "on_each_pair's_order": {"agree": 903, "disagree": 67, "too_close_to_tell": 20}, "mean_difference": -0.285, "mean_absolute_difference_as_percent_of_the_mean_size": 8.4, "mean_absolute_difference_in_changes_between_members_as_percent_of_their_mean_size": 29.9}, "RPBE against r²SCAN+rVV10": {"on_each_member's_sign": {"agree": 45, "disagree": 0}, "on_each_pair's_order": {"agree": 911, "disagree": 55, "too_close_to_tell": 24}, "mean_difference": 0.704, "mean_absolute_difference_as_percent_of_the_mean_size": 18.8, "mean_absolute_difference_in_changes_between_members_as_percent_of_their_mean_size": 20.6}}}, {"quantity": "barrier for exchange with a surface atom, in eV", "methods_and_checks": ["Plane-wave PAW in the DFT code. Sites and paths were searched on a learned potential that was corrected to each member's first method, and were converged in every semilocal one, while any hybrid's values are single points. In an exchange the adatom takes a surface atom's place, and that atom becomes the adatom. On flat faces, mostly of metals, r²SCAN+rVV10's barriers have a median error of 26% against 87 measurements, which misses our mark of 20%."], "members": [{"member": "Al", "r²SCAN+rVV10": 0.797, "PBEsol": 0.772, "RPBE": 0.579}, {"member": "Si", "r²SCAN+rVV10": 0.657, "PBEsol": 0.622, "RPBE": 0.494}, {"member": "Ti", "r²SCAN+rVV10": 0.888, "PBEsol": 0.769, "RPBE": 0.613}, {"member": "V", "r²SCAN+rVV10": 0.958, "PBEsol": 0.882, "RPBE": 0.714}, {"member": "Mn", "r²SCAN+rVV10": 1.008, "PBEsol": 0.916, "RPBE": 0.738}, {"member": "Fe", "r²SCAN+rVV10": 0.826, "PBEsol": 0.779, "RPBE": 0.612}, {"member": "Co", "r²SCAN+rVV10": 0.934, "PBEsol": 0.824, "RPBE": 0.712}, {"member": "Ni", "r²SCAN+rVV10": 0.823, "PBEsol": 0.785, "RPBE": 0.67}, {"member": "Cu", "r²SCAN+rVV10": 0.918, "PBEsol": 0.918, "RPBE": 0.77}, {"member": "Zn", "r²SCAN+rVV10": 0.923, "PBEsol": 0.935, "RPBE": 0.765}, {"member": "Ga", "r²SCAN+rVV10": 0.797, "PBEsol": 0.8, "RPBE": 0.651}, {"member": "Ge", "r²SCAN+rVV10": 0.783, "PBEsol": 0.764, "RPBE": 0.641}, {"member": "Zr", "r²SCAN+rVV10": 0.737, "PBEsol": 0.672, "RPBE": 0.494}, {"member": "Nb", "r²SCAN+rVV10": 0.78, "PBEsol": 0.604, "RPBE": 0.549}, {"member": "Mo", "r²SCAN+rVV10": 0.941, "PBEsol": 0.758, "RPBE": 0.703}, {"member": "Ru", "r²SCAN+rVV10": 0.776, "PBEsol": 0.704, "RPBE": 0.603}, {"member": "Rh", "r²SCAN+rVV10": 0.804, "PBEsol": 0.783, "RPBE": 0.69}, {"member": "Pd", "r²SCAN+rVV10": 0.951, "PBEsol": 0.943, "RPBE": 0.833}, {"member": "In", "r²SCAN+rVV10": 0.905, "PBEsol": 0.912, "RPBE": 0.773}, {"member": "Sn", "r²SCAN+rVV10": 0.868, "PBEsol": 0.858, "RPBE": 0.705}, {"member": "Sb", "r²SCAN+rVV10": 1.0, "PBEsol": 0.97, "RPBE": 0.83}, {"member": "Hf", "r²SCAN+rVV10": 0.727, "PBEsol": 0.74, "RPBE": 0.552}, {"member": "Ta", "note": "Its own record lists a doubt.", "r²SCAN+rVV10": 0.62, "PBEsol": 0.568, "RPBE": 0.43}, {"member": "W", "note": "Its own record lists a doubt.", "r²SCAN+rVV10": 0.7, "PBEsol": 0.527, "RPBE": 0.501}, {"member": "Re", "note": "Its own record lists a doubt.", "r²SCAN+rVV10": 0.674, "PBEsol": 0.53, "RPBE": 0.473}, {"member": "Os", "r²SCAN+rVV10": 0.64, "PBEsol": 0.594, "RPBE": 0.494}, {"member": "Ir", "r²SCAN+rVV10": 0.699, "PBEsol": 0.677, "RPBE": 0.593}, {"member": "Pt", "r²SCAN+rVV10": 0.805, "PBEsol": 0.798, "RPBE": 0.709}, {"member": "Au", "r²SCAN+rVV10": 0.951, "PBEsol": 0.959, "RPBE": 0.836}, {"member": "Bi", "r²SCAN+rVV10": 1.046, "PBEsol": 1.023, "RPBE": 0.861}], "agreement": {"margin": 0.02, "all methods": {"on_each_member's_sign": {"agree": 30, "disagree": 0}, "on_each_pair's_order": {"agree": 326, "disagree": 39, "too_close_to_tell": 70}}, "PBEsol against r²SCAN+rVV10": {"on_each_member's_sign": {"agree": 30, "disagree": 0}, "on_each_pair's_order": {"agree": 344, "disagree": 27, "too_close_to_tell": 64}, "mean_difference": -0.0517, "mean_absolute_difference_as_percent_of_the_mean_size": 6.6, "mean_absolute_difference_in_changes_between_members_as_percent_of_their_mean_size": 46.6}, "RPBE against r²SCAN+rVV10": {"on_each_member's_sign": {"agree": 30, "disagree": 0}, "on_each_pair's_order": {"agree": 345, "disagree": 25, "too_close_to_tell": 65}, "mean_difference": -0.178, "mean_absolute_difference_as_percent_of_the_mean_size": 21.4, "mean_absolute_difference_in_changes_between_members_as_percent_of_their_mean_size": 41.8}}}]}